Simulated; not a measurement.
{"formula": "C10H12Nd2O14", "space_group": "P-1", "property": "infrared spectrum", "method": {"name": "r²SCAN+rVV10, from the harmonic vibrations at Γ and the Born charges, with the response to a field in r²SCAN", "program": "our DFT code", "known_error": "In our tests of r²SCAN on 200 measured infrared and Raman lines of 41 crystals, half of the frequencies were within 1.6% and nine in ten within 7%, soft ones worst, but no intensity was compared with a measurement; none of those tests used our PAW files with 4f in the core."}, "notes": ["By symmetry, the optical modes are 57Ag, seen in Raman spectra alone; and 54Au, seen in infrared spectra alone.", "Only a few kinds of bond are examined in naming a mode's motion, so it may also stretch others.", "The lines are at their harmonic, transverse frequencies. Stability away from Γ wasn't calculated. Intensities are areas, averaged over directions and for a mole of the formula as it's written. A relative one has the largest as 100, and is null where symmetry forbids the line. Only the main shares of the kinetic energy are given.", "Harmonic stretches of bonds to H lie several per cent above the real ones.", "The remaining notes are on the crystal's structure and ground state.", "Nd is calculated as trivalent, with its 4f electrons held in the core, so their moment and levels are left out. Its PAW file is pslibrary's, regenerated with an added f projector that was set by agreement with VASP.", "The gap in r²SCAN+rVV10 is usually too narrow, but the 4f levels that are left out, above all Pr's and Tb's, can really lie inside a wide gap, and make the real one narrower still."], "caution": "Some of these results are doubtful; see the notes after them.", "values": {"infrared_active_lines": 54, "strongest_line_cm-1": 3387, "its_intensity_km_per_mol": 3594, "total_intensity_km_per_mol": 21332, "highest_polar_longitudinal_frequency_cm-1": 3485, "lines": [{"frequency_cm-1": 57, "symmetry": "Ag", "relative_intensity": null, "raman_active": true, "kinetic_energy": "O 63%, Nd 17%, C 17%"}, {"frequency_cm-1": 79, "symmetry": "Ag", "relative_intensity": null, "raman_active": true, "kinetic_energy": "Nd 43%, O 37%"}, {"frequency_cm-1": 79, "symmetry": "Au", "relative_intensity": 0, "raman_active": false, "kinetic_energy": "O 69%, C 21%"}, {"frequency_cm-1": 86, "symmetry": "Ag", "relative_intensity": null, "raman_active": true, "kinetic_energy": "O 70%, C 21%"}, {"frequency_cm-1": 102, "symmetry": "Ag", "relative_intensity": null, "raman_active": true, "kinetic_energy": "O 50%, Nd 26%, C 18%"}, {"frequency_cm-1": 115, "symmetry": "Au", "relative_intensity": 2, "raman_active": false, "kinetic_energy": "O 66%, C 23%"}, {"frequency_cm-1": 121, "symmetry": "Au", "relative_intensity": 0, "raman_active": false, "kinetic_energy": "O 41%, C 34%"}, {"frequency_cm-1": 123, "symmetry": "Ag", "relative_intensity": null, "raman_active": true, "kinetic_energy": "O 56%, C 20%, Nd 18%"}, {"frequency_cm-1": 126, "symmetry": "Ag", "relative_intensity": null, "raman_active": true, "kinetic_energy": "O 74%, Nd 17%"}, {"frequency_cm-1": 131, "symmetry": "Au", "relative_intensity": 0, "raman_active": false, "kinetic_energy": "O 77%, C 16%"}, {"frequency_cm-1": 144, "symmetry": "Ag", "relative_intensity": null, "raman_active": true, "kinetic_energy": "Nd 71%, O 22%"}, {"frequency_cm-1": 149, "symmetry": "Au", "relative_intensity": 0, "raman_active": false, "kinetic_energy": "O 76%, C 19%"}, {"frequency_cm-1": 152, "symmetry": "Au", "relative_intensity": 4, "raman_active": false, "kinetic_energy": "O 68%, Nd 17%"}, {"frequency_cm-1": 155, "symmetry": "Ag", "relative_intensity": null, "raman_active": true, "kinetic_energy": "O 71%"}, {"frequency_cm-1": 156, "symmetry": "Au", "relative_intensity": 2, "raman_active": false, "kinetic_energy": "O 72%"}, {"frequency_cm-1": 159, "symmetry": "Ag", "relative_intensity": null, "raman_active": true, "kinetic_energy": "O 70%"}, {"frequency_cm-1": 169, "symmetry": "Au", "relative_intensity": 1, "raman_active": false, "kinetic_energy": "O 67%, C 18%", "motion": "bends C₄H₄O₄ groups"}, {"frequency_cm-1": 172, "symmetry": "Ag", "relative_intensity": null, "raman_active": true, "kinetic_energy": "O 52%, C 22%, Nd 19%"}, {"frequency_cm-1": 185, "symmetry": "Ag", "relative_intensity": null, "raman_active": true, "kinetic_energy": "O 81%"}, {"frequency_cm-1": 187, "symmetry": "Au", "relative_intensity": 2, "raman_active": false, "kinetic_energy": "O 73%, C 15%"}, {"frequency_cm-1": 188, "symmetry": "Ag", "relative_intensity": null, "raman_active": true, "kinetic_energy": "O 72%"}, {"frequency_cm-1": 193, "symmetry": "Au", "relative_intensity": 2, "raman_active": false, "kinetic_energy": "O 78%"}, {"frequency_cm-1": 197, "symmetry": "Au", "relative_intensity": 3, "raman_active": false, "kinetic_energy": "O 36%, C 31%, Nd 26%"}, {"frequency_cm-1": 200, "symmetry": "Ag", "relative_intensity": null, "raman_active": true, "kinetic_energy": "O 58%, C 19%"}, {"frequency_cm-1": 207, "symmetry": "Ag", "relative_intensity": null, "raman_active": true, "kinetic_energy": "O 55%, C 31%"}, {"frequency_cm-1": 207, "symmetry": "Au", "relative_intensity": 2, "raman_active": false, "kinetic_energy": "O 70%, C 16%"}, {"frequency_cm-1": 231, "symmetry": "Ag", "relative_intensity": null, "raman_active": true, "kinetic_energy": "O 54%, C 31%"}, {"frequency_cm-1": 231, "symmetry": "Au", "relative_intensity": 3, "raman_active": false, "kinetic_energy": "O 59%, C 22%"}, {"frequency_cm-1": 246, "symmetry": "Ag", "relative_intensity": null, "raman_active": true, "kinetic_energy": "O 82%"}, {"frequency_cm-1": 247, "symmetry": "Au", "relative_intensity": 8, "raman_active": false, "kinetic_energy": "O 52%, C 21%, Nd 20%"}, {"frequency_cm-1": 269, "symmetry": "Ag", "relative_intensity": null, "raman_active": true, "kinetic_energy": "O 76%", "motion": "turns C₂O₄ groups"}, {"frequency_cm-1": 272, "symmetry": "Au", "relative_intensity": 6, "raman_active": false, "kinetic_energy": "O 78%"}, {"frequency_cm-1": 305, "symmetry": "Au", "relative_intensity": 2, "raman_active": false, "kinetic_energy": "O 55%, C 21%, H 20%", "motion": "bends C₄H₄O₄ groups"}, {"frequency_cm-1": 310, "symmetry": "Ag", "relative_intensity": null, "raman_active": true, "kinetic_energy": "O 58%, C 21%, H 18%", "motion": "bends C₄H₄O₄ groups"}, {"frequency_cm-1": 333, "symmetry": "Ag", "relative_intensity": null, "raman_active": true, "kinetic_energy": "O 58%, C 25%, H 16%", "motion": "bends C₄H₄O₄ groups"}, {"frequency_cm-1": 336, "symmetry": "Au", "relative_intensity": 0, "raman_active": false, "kinetic_energy": "O 70%", "motion": "stretches Nd–O"}, {"frequency_cm-1": 344, "symmetry": "Au", "relative_intensity": 6, "raman_active": false, "kinetic_energy": "O 66%, C 16%", "motion": "stretches Nd–O"}, {"frequency_cm-1": 350, "symmetry": "Ag", "relative_intensity": null, "raman_active": true, "kinetic_energy": "O 83%", "motion": "shifts H₂O groups"}, {"frequency_cm-1": 411, "symmetry": "Au", "relative_intensity": 1, "raman_active": false, "kinetic_energy": "O 93%", "motion": "bends C₂O₄ groups"}, {"frequency_cm-1": 432, "symmetry": "Au", "relative_intensity": 0, "raman_active": false, "kinetic_energy": "O 66%, C 17%, H 17%", "motion": "bends C₄H₄O₄ groups"}, {"frequency_cm-1": 448, "symmetry": "Ag", "relative_intensity": null, "raman_active": true, "kinetic_energy": "O 64%, H 19%, C 17%", "motion": "bends C₄H₄O₄ groups"}, {"frequency_cm-1": 481, "symmetry": "Au", "relative_intensity": 3, "raman_active": false, "kinetic_energy": "C 67%, O 31%", "motion": "bends C₂O₄ groups"}, {"frequency_cm-1": 509, "symmetry": "Ag", "relative_intensity": null, "raman_active": true, "kinetic_energy": "O 88%", "motion": "bends C₂O₄ groups"}, {"frequency_cm-1": 525, "symmetry": "Ag", "relative_intensity": null, "raman_active": true, "kinetic_energy": "C 44%, O 31%, H 25%", "motion": "bends C₄H₄O₄ groups"}, {"frequency_cm-1": 526, "symmetry": "Au", "relative_intensity": 3, "raman_active": false, "kinetic_energy": "C 44%, O 31%, H 25%", "motion": "bends C₄H₄O₄ groups"}, {"frequency_cm-1": 561, "symmetry": "Au", "relative_intensity": 7, "raman_active": false, "kinetic_energy": "C 42%, O 36%, H 22%", "motion": "bends C₄H₄O₄ groups"}, {"frequency_cm-1": 568, "symmetry": "Ag", "relative_intensity": null, "raman_active": true, "kinetic_energy": "C 41%, O 38%, H 21%", "motion": "bends C₄H₄O₄ groups"}, {"frequency_cm-1": 599, "symmetry": "Ag", "relative_intensity": null, "raman_active": true, "kinetic_energy": "O 82%, C 17%", "motion": "bends C₂O₄ groups"}, {"frequency_cm-1": 609, "symmetry": "Au", "relative_intensity": 9, "raman_active": false, "kinetic_energy": "H 93%", "motion": "turns H₂O groups"}, {"frequency_cm-1": 617, "symmetry": "Ag", "relative_intensity": null, "raman_active": true, "kinetic_energy": "C 34%, O 33%, H 33%", "motion": "bends C₄H₄O₄ groups"}, {"frequency_cm-1": 619, "symmetry": "Au", "relative_intensity": 0, "raman_active": false, "kinetic_energy": "C 36%, H 34%, O 29%", "motion": "bends C₄H₄O₄ groups"}, {"frequency_cm-1": 632, "symmetry": "Ag", "relative_intensity": null, "raman_active": true, "kinetic_energy": "H 90%", "motion": "turns H₂O groups"}, {"frequency_cm-1": 670, "symmetry": "Au", "relative_intensity": 6, "raman_active": false, "kinetic_energy": "H 41%, O 32%, C 27%", "motion": "bends C₄H₄O₄ groups"}, {"frequency_cm-1": 671, "symmetry": "Ag", "relative_intensity": null, "raman_active": true, "kinetic_energy": "H 39%, O 33%, C 28%", "motion": "bends C₄H₄O₄ groups"}, {"frequency_cm-1": 686, "symmetry": "Au", "relative_intensity": 10, "raman_active": false, "kinetic_energy": "H 69%, O 19%", "motion": "turns H₂O groups"}, {"frequency_cm-1": 693, "symmetry": "Ag", "relative_intensity": null, "raman_active": true, "kinetic_energy": "H 73%", "motion": "turns H₂O groups"}, {"frequency_cm-1": 703, "symmetry": "Au", "relative_intensity": 10, "raman_active": false, "kinetic_energy": "H 85%", "motion": "turns H₂O groups"}, {"frequency_cm-1": 712, "symmetry": "Ag", "relative_intensity": null, "raman_active": true, "kinetic_energy": "H 90%", "motion": "turns H₂O groups"}, {"frequency_cm-1": 732, "symmetry": "Ag", "relative_intensity": null, "raman_active": true, "kinetic_energy": "C 55%, O 32%", "motion": "bends C₄H₄O₄ groups"}, {"frequency_cm-1": 741, "symmetry": "Au", "relative_intensity": 1, "raman_active": false, "kinetic_energy": "C 55%, O 35%", "motion": "bends C₄H₄O₄ groups"}, {"frequency_cm-1": 804, "symmetry": "Au", "relative_intensity": 6, "raman_active": false, "kinetic_energy": "O 65%, C 24%", "motion": "bends C₂O₄ groups"}, {"frequency_cm-1": 854, "symmetry": "Ag", "relative_intensity": null, "raman_active": true, "kinetic_energy": "C 88%", "motion": "bends C₂O₄ groups"}, {"frequency_cm-1": 896, "symmetry": "Au", "relative_intensity": 5, "raman_active": false, "kinetic_energy": "C 43%, O 37%, H 20%", "motion": "bends C₄H₄O₄ groups"}, {"frequency_cm-1": 899, "symmetry": "Ag", "relative_intensity": null, "raman_active": true, "kinetic_energy": "C 42%, O 38%, H 20%", "motion": "bends C₄H₄O₄ groups"}, {"frequency_cm-1": 915, "symmetry": "Ag", "relative_intensity": null, "raman_active": true, "kinetic_energy": "O 59%, C 33%", "motion": "stretches C–C"}, {"frequency_cm-1": 922, "symmetry": "Ag", "relative_intensity": null, "raman_active": true, "kinetic_energy": "O 51%, C 36%"}, {"frequency_cm-1": 924, "symmetry": "Au", "relative_intensity": 3, "raman_active": false, "kinetic_energy": "C 42%, O 41%, H 17%", "motion": "bends C₄H₄O₄ groups"}, {"frequency_cm-1": 984, "symmetry": "Au", "relative_intensity": 0, "raman_active": false, "kinetic_energy": "C 57%, O 24%, H 19%", "motion": "bends C₄H₄O₄ groups"}, {"frequency_cm-1": 986, "symmetry": "Ag", "relative_intensity": null, "raman_active": true, "kinetic_energy": "C 56%, O 25%, H 19%", "motion": "bends C₄H₄O₄ groups"}, {"frequency_cm-1": 1004, "symmetry": "Ag", "relative_intensity": null, "raman_active": true, "kinetic_energy": "C 42%, H 31%, O 27%"}, {"frequency_cm-1": 1004, "symmetry": "Au", "relative_intensity": 0, "raman_active": false, "kinetic_energy": "C 43%, H 30%, O 27%", "motion": "bends C₄H₄O₄ groups"}, {"frequency_cm-1": 1072, "symmetry": "Au", "relative_intensity": 0, "raman_active": false, "kinetic_energy": "C 61%, H 33%"}, {"frequency_cm-1": 1076, "symmetry": "Ag", "relative_intensity": null, "raman_active": true, "kinetic_energy": "C 63%, H 32%", "motion": "stretches C–C"}, {"frequency_cm-1": 1191, "symmetry": "Au", "relative_intensity": 6, "raman_active": false, "kinetic_energy": "H 86%", "motion": "bends C₄H₄O₄ groups"}, {"frequency_cm-1": 1199, "symmetry": "Ag", "relative_intensity": null, "raman_active": true, "kinetic_energy": "H 85%", "motion": "bends C₄H₄O₄ groups"}, {"frequency_cm-1": 1223, "symmetry": "Au", "relative_intensity": 0, "raman_active": false, "kinetic_energy": "H 73%, C 26%", "motion": "bends C₄H₄O₄ groups"}, {"frequency_cm-1": 1228, "symmetry": "Ag", "relative_intensity": null, "raman_active": true, "kinetic_energy": "H 76%, C 23%", "motion": "bends C₄H₄O₄ groups"}, {"frequency_cm-1": 1308, "symmetry": "Au", "relative_intensity": 7, "raman_active": false, "kinetic_energy": "H 60%, C 29%", "motion": "bends C₄H₄O₄ groups"}, {"frequency_cm-1": 1310, "symmetry": "Ag", "relative_intensity": null, "raman_active": true, "kinetic_energy": "H 61%, C 29%", "motion": "bends C₄H₄O₄ groups"}, {"frequency_cm-1": 1341, "symmetry": "Au", "relative_intensity": 13, "raman_active": false, "kinetic_energy": "C 38%, H 32%, O 29%"}, {"frequency_cm-1": 1344, "symmetry": "Au", "relative_intensity": 5, "raman_active": false, "kinetic_energy": "C 39%, O 37%, H 24%", "motion": "stretches C–O symmetrically"}, {"frequency_cm-1": 1346, "symmetry": "Ag", "relative_intensity": null, "raman_active": true, "kinetic_energy": "H 57%, C 33%", "motion": "bends C₄H₄O₄ groups"}, {"frequency_cm-1": 1399, "symmetry": "Au", "relative_intensity": 6, "raman_active": false, "kinetic_energy": "H 85%", "motion": "bends C₄H₄O₄ groups"}, {"frequency_cm-1": 1406, "symmetry": "Ag", "relative_intensity": null, "raman_active": true, "kinetic_energy": "H 90%", "motion": "bends C₄H₄O₄ groups"}, {"frequency_cm-1": 1425, "symmetry": "Ag", "relative_intensity": null, "raman_active": true, "kinetic_energy": "H 71%, C 22%", "motion": "bends C₄H₄O₄ groups"}, {"frequency_cm-1": 1433, "symmetry": "Au", "relative_intensity": 15, "raman_active": false, "kinetic_energy": "H 70%, C 22%", "motion": "bends C₄H₄O₄ groups"}, {"frequency_cm-1": 1442, "symmetry": "Ag", "relative_intensity": null, "raman_active": true, "kinetic_energy": "C 55%, H 25%, O 21%", "motion": "stretches C–O symmetrically"}, {"frequency_cm-1": 1444, "symmetry": "Au", "relative_intensity": 32, "raman_active": false, "kinetic_energy": "C 47%, H 38%, O 15%"}, {"frequency_cm-1": 1467, "symmetry": "Ag", "relative_intensity": null, "raman_active": true, "kinetic_energy": "C 65%, O 35%", "motion": "stretches C–O symmetrically"}, {"frequency_cm-1": 1471, "symmetry": "Au", "relative_intensity": 23, "raman_active": false, "kinetic_energy": "C 67%, O 25%", "motion": "stretches C–O"}, {"frequency_cm-1": 1486, "symmetry": "Ag", "relative_intensity": null, "raman_active": true, "kinetic_energy": "C 63%, O 26%", "motion": "stretches C–O symmetrically"}, {"frequency_cm-1": 1535, "symmetry": "Au", "relative_intensity": 56, "raman_active": false, "kinetic_energy": "C 68%, O 26%", "motion": "stretches C–O antisymmetrically"}, {"frequency_cm-1": 1544, "symmetry": "Ag", "relative_intensity": null, "raman_active": true, "kinetic_energy": "C 69%, O 27%", "motion": "stretches C–O antisymmetrically"}, {"frequency_cm-1": 1575, "symmetry": "Au", "relative_intensity": 49, "raman_active": false, "kinetic_energy": "C 68%, O 29%", "motion": "stretches C–O antisymmetrically"}, {"frequency_cm-1": 1597, "symmetry": "Ag", "relative_intensity": null, "raman_active": true, "kinetic_energy": "C 66%, O 27%", "motion": "stretches C–O antisymmetrically"}, {"frequency_cm-1": 1629, "symmetry": "Ag", "relative_intensity": null, "raman_active": true, "kinetic_energy": "C 59%, O 21%, H 20%", "motion": "stretches C–O antisymmetrically"}, {"frequency_cm-1": 1643, "symmetry": "Au", "relative_intensity": 50, "raman_active": false, "kinetic_energy": "C 44%, H 34%, O 22%", "motion": "stretches C–O antisymmetrically"}, {"frequency_cm-1": 1686, "symmetry": "Ag", "relative_intensity": null, "raman_active": true, "kinetic_energy": "H 73%, C 17%", "motion": "bends H₂O groups"}, {"frequency_cm-1": 1691, "symmetry": "Au", "relative_intensity": 32, "raman_active": false, "kinetic_energy": "H 60%, C 25%, O 15%", "motion": "bends H₂O groups"}, {"frequency_cm-1": 3040, "symmetry": "Ag", "relative_intensity": null, "raman_active": true, "kinetic_energy": "H 94%", "motion": "stretches C–H"}, {"frequency_cm-1": 3042, "symmetry": "Au", "relative_intensity": 0, "raman_active": false, "kinetic_energy": "H 94%", "motion": "stretches C–H"}, {"frequency_cm-1": 3051, "symmetry": "Au", "relative_intensity": 0, "raman_active": false, "kinetic_energy": "H 94%", "motion": "stretches C–H"}, {"frequency_cm-1": 3053, "symmetry": "Ag", "relative_intensity": null, "raman_active": true, "kinetic_energy": "H 94%", "motion": "stretches C–H"}, {"frequency_cm-1": 3109, "symmetry": "Ag", "relative_intensity": null, "raman_active": true, "kinetic_energy": "H 91%", "motion": "stretches C–H antisymmetrically"}, {"frequency_cm-1": 3110, "symmetry": "Au", "relative_intensity": 0, "raman_active": false, "kinetic_energy": "H 91%", "motion": "stretches C–H antisymmetrically"}, {"frequency_cm-1": 3127, "symmetry": "Au", "relative_intensity": 0, "raman_active": false, "kinetic_energy": "H 92%", "motion": "stretches C–H"}, {"frequency_cm-1": 3128, "symmetry": "Ag", "relative_intensity": null, "raman_active": true, "kinetic_energy": "H 92%", "motion": "stretches C–H"}, {"frequency_cm-1": 3387, "symmetry": "Au", "relative_intensity": 100, "raman_active": false, "kinetic_energy": "H 94%", "motion": "stretches O–H"}, {"frequency_cm-1": 3393, "symmetry": "Ag", "relative_intensity": null, "raman_active": true, "kinetic_energy": "H 95%", "motion": "stretches O–H"}, {"frequency_cm-1": 3457, "symmetry": "Ag", "relative_intensity": null, "raman_active": true, "kinetic_energy": "H 94%", "motion": "stretches O–H"}, {"frequency_cm-1": 3463, "symmetry": "Au", "relative_intensity": 84, "raman_active": false, "kinetic_energy": "H 94%", "motion": "stretches O–H"}]}, "structure": {"cell": {"a": 6.852, "b": 7.363, "c": 7.971, "alpha": 102.09, "beta": 104.39, "gamma": 100.54}, "sites": [["Nd", "2i", 0.0382, 0.1006, 0.282], ["H", "2i", 0.2017, 0.4784, 0.0433], ["H", "2i", 0.3302, 0.6504, 0.9571], ["H", "2i", 0.3817, 0.1438, 0.1047], ["H", "2i", 0.4439, 0.6679, 0.3595], ["H", "2i", 0.4501, 0.4671, 0.782], ["H", "2i", 0.5278, 0.2181, 0.302], ["C", "2i", 0.1187, 0.5384, 0.5225], ["C", "2i", 0.152, 0.7535, 0.1219], ["C", "2i", 0.2918, 0.6271, 0.0769], ["C", "2i", 0.3427, 0.1735, 0.7431], ["C", "2i", 0.484, 0.6577, 0.2345], ["O", "2i", 0.0564, 0.8248, 1.0023], ["O", "2i", 0.1308, 0.789, 0.2759], ["O", "2i", 0.1981, 0.6996, 0.6362], ["O", "2i", 0.2062, 0.0999, 0.5904], ["O", "2i", 0.2135, 0.4356, 0.4457], ["O", "2i", 0.3231, 0.1079, 0.8737], ["O", "2i", 0.3816, 0.1627, 0.23]], "relaxed_in": "r²SCAN+rVV10", "starting_structure": "a measured one from the Crystallography Open Database"}, "ground_state": {"method": "r²SCAN+rVV10", "program": "our DFT code", "energy_above_hull_meV_per_atom": 89, "magnetic_order_without_4f_moments": "none"}, "notes_on_the_results": {"notes": ["The second strongest line, at 3463 cm⁻¹, is 84% as strong as the strongest, so a small error could make them change places.", "The Born charges, as means over directions and each element's atoms, are 3.96 for Nd, 0.27 for H, 0.94 for C and −1.47 for O. A line's dipole needn't follow from the mean Born charges, since their principal values run from −0.08 to 1.37 for H, from −0.47 to 3.14 for C and from −2.91 to −0.57 for O."]}, "run_times": {"this_property": ["Our DFT code, r²SCAN+rVV10 finite-difference Γ-point phonons with their ground state (38 atoms, 36 k-points): 1.8 h on 16 vCPUs (Intel Xeon).", "Our DFT code, r²SCAN DFPT permittivity and Born charges with their ground state (38 atoms, 36 k-points): 4.2 min on 16 vCPUs (Intel Xeon).", "Together these used 29 vCPU-hours."]}}